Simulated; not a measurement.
{"step": "(CH3)2NNH2* → CH3N(CH2)NH2* + H*", "covered_by": "PhEt*, 2 in the cell, or 1.3 a nm²", "abbreviations": {"PhEt": "ethylbenzene, C8H10"}, "face": "Ru(0001)", "about": "Part of a network of reactions for the thermal atomic layer deposition of Ru on itself. The slab was cut from the crystal at rev-vdW-DF2's lattice (a = 2.711, c = 4.276 Å), and is 6.4 Å thick, with its lowest 50% of atoms held. In rev-vdW-DF2's tests of this slab with Cl, CO and an adatom, a finer k-mesh than the energies' moved an energy of adsorption by up to 0.01 eV (0.5%), a wider cell (where the site was the same) by 0.01 eV (0.6%), and more held layers by 0.07 eV (3.3%), where the percentages are of those energies' mean size.", "method": "Plane-wave PAW DFT in our DFT code. rev-vdW-DF2 made the structures and vibrations, from starts that learned potentials proposed, and r²SCAN+rVV10, optB88-vdW and RPBE are single points on those structures. optB88-vdW is close kin to rev-vdW-DF2, so their agreement shows little. RPBE has no dispersion, so it binds large fragments too weakly, to the slab and to each other. A star marks what is adsorbed. Energies are electronic, with no zero-point energy unless they say so. PET-MAD ran with D3 dispersion. The slab is Ru100, with its lowest 50 atoms held, in a cell of 1.59 nm² by 25 Å, with a dipole correction. Its k-mesh is 2×2 shifted for structures and 3×3 shifted for energies, which are extrapolated from a Gaussian smearing of 0.2 eV. Each energy had a search for lower electronic states. rev-vdW-DF2's also tested for a magnet, and the other methods have spin only where it found one. In a bond or a structure the slab's atoms are marked (s) and the layer's (l), and z is from the slab's highest atom under the layer alone. Atoms count as bonded within 1.22 times the sum of their covalent radii plus 0.1 Å, and hollows of different stacking aren't told apart. Wavenumbers are with the slab held still, so by the reduced mass the stretch of a bond to one of its atoms is too low, by up to about half where that atom is much the lighter. The layer is held still too, so the stretch of a heavy atom's bond to one of its light atoms can be several times too low. The layer's copies are spectators, and whatever the equation names is added to them. Every structure has that same count, which stay whole on the slab but are arranged anew, and its energy is taken against the layer alone, as its own search arranged it, which needn't be the lowest way. What is added can squeeze the spectators into the rest of a small cell, which can cost more than on a wide face at this coverage. Only a metal atom that is added, bare or in a complex, may bond to spectators, and not if one of its ligands is their like. Any other bond to one counts as another species, and so as another step. Whether such a layer would form, or last at a process's temperature, isn't tested here. Each reactant and product is at its lowest found, in a cell of its own with the whole layer.", "the_layer_alone_in_rev-vdW-DF2": {"copies_by_their_bonds": {"C to 1 Ru (×5)": 2}}, "search": "The learned potential PET-MAD began 18 scans and 40 guesses with the bonds half made, tried tops in 112 further arrangements of the spectators, and refined the lowest. DFT tried 3 of its lowest paths, and a lower one may exist. Moves between sites, of the spectators too, are taken to be faster than the step.", "known_errors": ["Against 15 barriers of small molecules on Ru, Rh, Ir and NiAl, derived from measurements (three are those of functionals that match molecular beams, one of them RPBE), the mean absolute error was 0.41 eV (46% of the mean size) in rev-vdW-DF2, 0.50 (55%) in r²SCAN+rVV10, 0.35 (39%) in optB88-vdW and 0.16 (18%) in RPBE. On average rev-vdW-DF2 put the 7 from the gas 0.56 eV (77%) too low, the 5 splittings on the surface 0.29 eV (31%) too low and the 3 recombinations 0.28 eV (22%) too high. In rev-vdW-DF2, 29 differences between them of over 0.2 eV (0.87 on average) were 58% off, and 86% had the right sign. So rev-vdW-DF2 missed our pass mark (0.2 eV and 25%, with differences under 50% off and 85% right in sign). RPBE met it. Trends between faces are barely tested. No measured case had a halogen, a precursor or a large ligand, or was on Mo or a silicide.", "That check is of clean faces. Among spectators only two values were checked, water's binding among O on Ru and CO's barrier to burning among O on Rh (with 0.44 of a layer, against the measured 0.5), and the mean absolute error was 0.18 eV (20% of the mean size) in rev-vdW-DF2, 0.33 (37%) in r²SCAN+rVV10, 0.18 (21%) in optB88-vdW and 0.27 (30%) in RPBE. These are too few for a pass.", "A lower arrangement may exist. A fragment that is no step's reactant has seldom had such a start.", "Of 161 random states and tops on covered faces, a search twice as long from another seed found one lower by over 0.1 eV for 29 (18%), by 1.12 eV at most, and only a higher one for 25. It found one for 1 of the 2 that had none.", "In 14 random cases with no spin in the narrower cells, VASP's r²SCAN+rVV10 gave the saddles' heights over their two ends within 0.008 eV of this program's on average (1.0% of their mean size), and 0.04 eV at worst."], "outcome": "The top is a saddle that was converged on DFT's forces, with a negative curvature along its mode. DFT relaxations from its two sides gave the structures before and after it. Those could stop at 0.05 eV/Å, so either may be a shelf and no true minimum.", "top_above_the_reactants_eV": {"covered": {"rev-vdW-DF2": 0.73, "r²SCAN+rVV10": 0.71, "optB88-vdW": 0.82, "RPBE": 1.23, "range": "0.52 eV, 60% of their mean size (0.11 eV without RPBE)"}, "clean": {"rev-vdW-DF2": 0.55, "r²SCAN+rVV10": 0.54, "optB88-vdW": 0.66, "RPBE": 0.7}}, "top_above_the_free_molecule_eV": {"covered": {"rev-vdW-DF2": -0.7, "r²SCAN+rVV10": -0.93, "optB88-vdW": -0.63, "RPBE": 1.18, "range": "2.11 eV, 245% of their mean size (0.30 eV without RPBE)", "signs": "differ, but only by RPBE's"}, "clean": {"rev-vdW-DF2": -1.26, "r²SCAN+rVV10": -1.52, "optB88-vdW": -1.15, "RPBE": 0.21}}, "rise_of_the_top_from_the_clean_face_eV": {"rev-vdW-DF2": 0.56, "r²SCAN+rVV10": 0.59, "optB88-vdW": 0.51, "RPBE": 0.96, "range": "0.45 eV, 69% of their mean size (0.08 eV without RPBE)", "signs": "agree"}, "rates": {"about": "By transition-state theory, at kT/h over the highest in free energy of the top and the two sides, with no tunnelling, diffusion or count of equivalent paths. Where two fragments meet, a constant is per site, and is to be multiplied by both coverages. The adsorbate's atoms vibrate harmonically on a rigid slab, with imaginary modes and those under 50 cm⁻¹ raised to that, which understates the entropy of what is loosely bound. They leave out the layer's own vibrations and the entropy of its arrangements. The products apart have no energy here, so no rise to them is counted.", "°C": [200, 300, 400], "forward": {"rev-vdW-DF2_zero_point_change_to_the_top_eV": -0.16, "rev-vdW-DF2_prefactor_over_the_top_at_300_°C_per_s": "2.8e+12", "log10_rate_constant_per_s": {"rev-vdW-DF2": [6.3, 7.4, 8.2], "r²SCAN+rVV10": [6.5, 7.6, 8.4], "optB88-vdW": [5.4, 6.6, 7.5], "RPBE": [1.0, 3.0, 4.5], "range": [5.5, 4.6, 3.9], "range_without_RPBE": [1.1, 1.0, 0.9]}}, "from_the_gas": {"about": "Of an ideal gas that is trapped at every collision, and then either leaves or takes this step, on 15 sites a nm². It assumes a free way to where the path begins, which may be a ready hole in the layer, so the real chance may be orders of magnitude lower.", "collisions_per_site_and_s_at_10_Pa": [10000.0, 9500.0, 8700.0], "log10_chance_per_collision_if_the_way_in_is_free": {"rev-vdW-DF2": [0.0, 0.0, -0.1], "r²SCAN+rVV10": [0.0, 0.0, 0.0], "optB88-vdW": [0.0, -0.1, -0.3], "RPBE": [-17.2, -15.1, -13.6], "range": [17.2, 15.1, 13.6], "range_without_RPBE": [0.0, 0.1, 0.3]}}}, "in_rev-vdW-DF2": {"apart": {"(CH3)2NNH2*": "N to 1 Ru (×2)", "H*": "H to 3 Ru"}, "along_the_path": {"before": {"eV_against_the_top_on_the_structures_mesh": -0.62, "parting_C1–H4_Å": 1.1, "bonded": "N to 1 Ru (×2)"}, "top": {"eV_against_the_top_on_the_structures_mesh": 0.0, "parting_C1–H4_Å": 1.45, "bonded": "C to 1 Ru; H to 1 Ru; N to 1 Ru (×2)"}, "after": {"eV_against_the_top_on_the_structures_mesh": -0.94, "parting_C1–H4_Å": 2.7, "bonded": "C to 1 Ru; H to 3 Ru; N to 1 Ru (×2)"}}, "at_the_top": {"bonds_to_the_slab_Å": {"C1–Ru(s)": [2.28], "H4–Ru(s)": [1.68], "N5–Ru(s)": [2.27], "N10–Ru(s)": [2.21]}, "own_bonds_Å": {"C1–N5": 1.48, "N5–C6": 1.48, "N5–N10": 1.46}, "bader_charge_e": -0.04, "bader_charges_e": {"C1": 0.14, "N5": -0.64, "C6": 0.28, "N10": -0.68}, "work_function_eV": {"the_layer_alone": 3.92, "with_it": 3.25}, "wavenumbers_cm-1": "983i 118 128 137 213 264 301 332 409 451 484 568 602 774 782 927 1008 1033 1097 1116 1169 1194 1273 1377 1398 1415 1431 1537 1862 2810 2887 2973 2996 3034 3166 3256", "to_the_nearest_spectators_Å": ["H12–H(l) 2.20", "H4–H(l) 2.49"], "structure_Å": "C1 0.00 0.00 2.18; H2 -0.10 -0.62 3.11; H3 0.93 0.57 2.27; H4 -0.22 -1.24 1.45; N5 -1.14 0.93 2.09; C6 -1.20 1.88 3.22; H7 -1.24 1.33 4.19; H8 -0.29 2.50 3.18; H9 -2.07 2.53 3.10; N10 -2.33 0.10 2.04; H11 -3.16 0.71 2.16; H12 -2.32 -0.60 2.81; Ru(s) 0.28 -0.58 -0.01; Ru(s) -1.08 1.75 -0.02; Ru(s) -2.48 -0.58 -0.05; H(l) -2.91 -2.38 3.95; H(l) 1.47 -2.86 2.30"}}, "notes": ["Some of the clean face's values are from a cell of another width."], "doubts": ["The barrier to getting through the layer from the gas has no estimate here, and may be what limits this step."], "run_times": ["a search for a fragment's layers with the learned potential PET-MAD (208 atoms): 3,954 s on 16 vCPUs (AMD EPYC).", "anneals by molecular dynamics, and relaxations with a learned potential, and not DFT (136 atoms): 114 s on one shared H100.", "relaxations with a learned potential, and not DFT (136 atoms): 2 s on one shared H100.", "rev-vdW-DF2 relaxation of a slab in our DFT code, 4 runs (136 atoms): 252 to 344 s each on 16 vCPUs (AMD EPYC).", "rev-vdW-DF2 single point on a slab in our DFT code, with a search for lower electronic states, 3 runs (136 to 148 atoms): 80 to 1,473 s each on 16 vCPUs (AMD EPYC).", "a search for a fragment's poses with the learned potential PET-MAD (112 atoms): 613 s on 16 vCPUs (AMD EPYC).", "a search for a step's saddles with the learned potential PET-MAD, 2 runs (112 to 148 atoms): 1,341 to 2,508 s each on 16 vCPUs (AMD EPYC, Intel Xeon).", "a search for a fragment's poses among spectators with the learned potential PET-MAD (148 atoms): 700 s on 16 vCPUs (Intel Xeon).", "rev-vdW-DF2 search for a saddle and its ends in our DFT code, with the learned potential PET-MAD choosing the steps (148 atoms): 2,971 s on 16 vCPUs (Intel Xeon).", "r²SCAN+rVV10 single point on a slab in our DFT code, with a search for lower electronic states, 2 runs (136 to 148 atoms): 424 to 437 s each on 16 vCPUs (AMD EPYC).", "optB88-vdW single point on a slab in our DFT code, with a search for lower electronic states, 2 runs (136 to 148 atoms): 120 to 217 s each on 16 vCPUs (AMD EPYC).", "RPBE single point on a slab in our DFT code, with a search for lower electronic states, 2 runs (136 to 148 atoms): 109 to 132 s each on 16 vCPUs (AMD EPYC).", "rev-vdW-DF2 force constants of an adsorbate by finite differences in our DFT code, 2 runs (148 atoms): 1,273 to 1,403 s each on 16 vCPUs (AMD EPYC, Intel Xeon)."]}